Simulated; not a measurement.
{"formula": "Ag2GaBS4", "space_group": "I-4", "property": "Seebeck coefficient against doping and temperature", "of": {"carriers": "holes"}, "method": {"name": "Boltzmann equation at a constant relaxation time, on HSE06's bands with spin–orbit coupling, as our own script fitted them to its levels and r²SCAN's", "program": "The DFT code and BoltzTraP2 26.3.1"}, "notes": ["BoltzTraP2 interpolated the bands from 224 k-points that symmetry leaves distinct, and misses further points near the edges by about 1 meV.", "Each mass is that of one parabolic band with as many holes and the same conductivity or Seebeck coefficient.", "The values without an axis are for grains of all orientations side by side.", "While one sign of carrier conducts, the coefficient depends on how the relaxation time changes with energy, and not on its length. The second set of values has scattering in proportion to the density of states, which in doped crystals missed measurements by more, nearly always falling short, and sometimes had the wrong sign.", "Doping only moves the Fermi level in the static crystal's bands, which is crude at 10²¹ per cm³. Phonon drag and polarons are left out, and whether the crystal can be so doped or so heated isn't calculated.", "The remaining notes are on the crystal's structure and ground state.", "r²SCAN puts Cu's and Ag's filled d levels too high, so such a compound's gap is typically 0.6 to 1.1 eV too narrow, and can close."], "caution": "Some of these results are doubtful; see the notes after them.", "values": {"net_doping_per_cm3": [1e+18, 1e+19, 1e+20, 1e+21], "seebeck_coefficient_microvolt_per_K": {"300 K": [604, 407, 223, 102], "600 K": [732, 534, 339, 168], "900 K": [786, 588, 390, 200]}, "seebeck_coefficient_with_scattering_by_density_of_states_microvolt_per_K": {"300 K": [511, 316, 138, 18], "600 K": [634, 436, 244, 94], "900 K": [712, 513, 318, 148]}, "seebeck_coefficient_by_axis_microvolt_per_K": {"a": {"300 K": [609, 412, 228, 106], "600 K": [736, 538, 343, 169], "900 K": [787, 588, 391, 200]}, "c": {"300 K": [583, 386, 198, 76], "600 K": [709, 511, 318, 160], "900 K": [780, 582, 386, 204]}}, "conductivity_over_relaxation_time_1e18_per_ohm_m_s": {"300 K": [0.029, 0.29, 2.7, 21], "600 K": [0.021, 0.21, 2.1, 18], "900 K": [0.018, 0.18, 1.7, 16]}, "conductivity_over_relaxation_time_by_axis_1e18_per_ohm_m_s": {"a": {"300 K": [0.036, 0.35, 3.4, 27], "600 K": [0.028, 0.28, 2.7, 24], "900 K": [0.023, 0.23, 2.3, 21]}, "c": {"300 K": [0.015, 0.15, 1.4, 7.6], "600 K": [0.0092, 0.092, 0.88, 6.8], "900 K": [0.0071, 0.071, 0.7, 6.2]}}, "fermi_level_below_the_valence_band_top_eV": {"300 K": [-0.11, -0.05, 0.02, 0.12], "600 K": [-0.3, -0.18, -0.06, 0.09], "900 K": [-0.51, -0.33, -0.15, 0.04]}, "conductivity_mass_in_electron_masses": {"300 K": [0.98, 0.98, 1.0, 1.4], "600 K": [1.3, 1.3, 1.3, 1.5], "900 K": [1.6, 1.6, 1.6, 1.8]}, "seebeck_mass_in_electron_masses": {"300 K": [2.4, 2.4, 2.5, 3.7], "600 K": [3.2, 3.2, 3.2, 3.6], "900 K": [3.2, 3.2, 3.2, 3.2]}, "highest_power_factor_over_relaxation_time_1e10_W_per_m_K2_s": {"300 K": 21, "600 K": 51, "900 K": 64}, "doping_at_that_power_factor_per_cm3": {"300 K": 1e+21, "600 K": 1e+21, "900 K": 1e+21}, "seebeck_coefficient_at_that_power_factor_microvolt_per_K": {"300 K": 102, "600 K": 168, "900 K": 200}, "gap_of_these_bands_eV": 2.8}, "structure": {"cell": {"a": 5.611, "c": 9.543}, "sites": [["Ag", "2a", 0, 0, 0], ["Ag", "2c", 0, 0.5, 0.25], ["Ga", "2b", 0, 0, 0.5], ["B", "2d", 0, 0.5, 0.75], ["S", "8g", 0.1853, 0.2802, 0.637]], "relaxed_in": "r²SCAN", "starting_structure": "a calculated one from the Alexandria database"}, "ground_state": {"method": "r²SCAN", "program": "dft", "energy_above_hull_meV_per_atom": 20, "magnetic_order": "none"}, "notes_on_the_results": {"notes": ["The bands are r²SCAN's, corrected by a fit to HSE06's own levels at 53 k-points. Near the edges the fit misses a point that is left out of it by about 1 meV, on average.", "The bands have a gap of 2.80 eV, against a gap of 2.10 eV in r²SCAN with spin–orbit coupling.", "Within 0.3 eV of their top, the valence bands have maxima at a point near k = (0.57, 0.02, 0) (4 valleys, with one spin), at a point near k = (0.58, 0.02, 0.01) (4 valleys, with one spin, 0.02 eV lower) and at Γ (one valley, 0.14 eV lower). Here k is in the reciprocal axes of the conventional cell. Valleys with a barrier of under 15 meV between them count as one. Where the coupling parts the spins, a valley that is named for a point may lie beside it.", "The highest power factor is sought among the dopings of 10¹⁷ to 10²¹ per cm³ that give the coefficient the carriers' own sign, and leave the Fermi level within 0.5 eV of the gap. At 300, 600 and 900 K it is still rising at one of those limits."], "on_the_method": {"known_error": "In our only tests with gaps over 1 eV in r²SCAN, on three oxides and TiCoSb, whose gaps reach 2.2 eV, it fell short of all 14 measured coefficients, typically by a third."}}, "run_times": {"this_property": ["r²SCAN+SOC single point with band energies, 3 runs (8 atoms, 4×4×4 k-mesh): from 13 s (bands at 39 k-points) to 31 s (bands at 171 k-points) on 16 vCPUs (AMD EPYC), summing to 59 s.", "r²SCAN+SOC single point with band energies, 2 runs (8 atoms, 4×4×4 k-mesh): 18 s (bands at 8 k-points) and 24 s (bands at 4 k-points) on 4 vCPUs (AMD EPYC).", "Gaussian-process model of a hybrid's correction to the bands, 3 runs: 1 to 2 s each on 4 vCPUs (AMD EPYC), summing to 4 s.", "HSE06+SOC single point with band energies, 2 runs (8 atoms, 32 k-points, light settings): 98 s (bands at 20 k-points) and 2.6 min (bands at 25 k-points) on 16 vCPUs (AMD EPYC).", "BoltzTraP2, band interpolation and Boltzmann transport (8 atoms, 12 bands, 224 irreducible k-points): 8 s on 4 vCPUs (AMD EPYC).", "BoltzTraP2, band interpolation and search for valleys (8 atoms, 12 bands, 224 irreducible k-points): 4 s on 4 vCPUs (AMD EPYC).", "Together these used 87 vCPU-minutes."]}}